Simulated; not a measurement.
{"material": "amorphous B₀.₉Mg₀.₁O₀.₈₈N₀.₃₈ on Ge", "family": "amorphous insulators on silicon, germanium and other cubic channels", "design": {"channel": "Ge", "host": "B", "guest": "Mg", "share": 0.1, "nitrogen": 0.3}, "what": "one periodic stack of amorphous B₀.₉Mg₀.₁O₀.₈₈N₀.₃₈ and Ge(001), with two interfaces", "formula": "Mg8B69Ge88N33O78", "method": "A stack is periodic, with two abrupt interfaces on Ge(001), and has no native oxide, interlayer, hydrogen or fixed charge. The insulator has just enough extra anions to take the electrons of the faces' cut bonds. The insulator was melted and quenched between the faces by the learned potential PET-MAD, with every mass set to 25 u, under restraints that keep the channel whole, its back bonds free of anions, the anions apart and the film unpolarised. Then r²SCAN relaxed it for up to about eight steps at one k-point, with the channel's inner planes held, and lined up the two sides by the potentials at their atoms. The insulator's edges are medians over 6 cells of the glass alone, which PET-MAD quenched and r²SCAN relaxed. They are from PBE0 with 1/ε∞ of exact exchange, in one snapshot of PET-MAD's zero-point and 300 K vibrations. The channel's edges are HSE06's at r²SCAN's lattice, with the valence edge raised as spin–orbit coupling raises r²SCAN's. The code is our DFT code, but for the channel's lattice and spin–orbit shift and the glass's ε∞, which are VASP's.", "check_against_measurements": {"summary": "This method failed its check, against internal photoemission from one group on 12 channels and photoemission from seven groups on silicon. Between channels, a change in the insulator's conduction edge over the channel's valence edge was 0.68 eV off (root mean square), where 0.5 was allowed and predicting no change gives 0.70. A change of insulator was 0.69 eV off for electrons, against 0.64, and 0.87 for holes, against 0.92. Without silica, both were about twice as far off as predicting no change. Against internal photoemission, the conduction edges of insulators other than silica lay 0.5 eV too low on silicon, on average, and 0.5 eV too high on germanium. Barriers for holes were 0.7 eV too high on average, and Al₂O₃'s and HfO₂'s on silicon 0.9 to 2.3 eV too high. Nine of the alloy channels weren't compared, SiGe among them. The channel's gap, which the barrier for electrons subtracts, is unchecked, as are the density, the permittivity and the bonds.", "properties": {}}, "caveats": ["The potential feels no long-range field, and it sets where the ions near the interface end up, and so the interface's dipole. Melting eight pairs again in r²SCAN moved their mean barriers by up to 0.7 eV, and the standard errors leave that out.", "A stack has a gap if r²SCAN gives it over 0.3 eV at its one k-point. The others are averaged in, and the mean is unsound if they are the majority.", "By our own rule, a cell is partly crystallised if its cations' strongest Bragg peak is over half a perfect crystal's. Glassy ones have 0.15 to 0.4 of it, and some lie between.", "The hybrid's gaps of these glasses can miss those of real films by about 2 eV either way. Silica's is 9.9 eV against a measured 8.9 (Afanas'ev and Stesmans, 2000)."], "this_stack": {"electron_barrier_ev": null, "hole_barrier_ev": null, "r2scan_gap_at_one_k_point_ev": 0.014}, "mean_of_all_stacks": {"electron_barrier_ev": null, "hole_barrier_ev": null, "percent_with_a_gap": 0.0}, "partly_crystallised": false, "strongest_bragg_peak_of_the_cations": 0.116, "mean_atom_of_the_channel_faces": {"bonds_to_insulator_anions": 1.875, "bonds_to_insulator_cations": 0.062, "bonds_along_the_face": 0.125, "share_with_under_four_bonds": 0.0}, "largest_force_left_ev_angstrom": 0.179, "quench_ps": 14.1, "structure_from_learned_potential": {"lattice_angstrom": [[11.361, 0.0, 0.0], [0.0, 11.361, 0.0], [0.0, 0.0, 35.551]], "sites_fractional": [["Ge", 0.0247, 0.0555, 0.3998], ["Ge", 0.2566, 0.2393, 0.3907], ["Ge", 0.0016, 0.4737, 0.3969], ["Ge", 0.2723, 0.7761, 0.3932], ["Ge", 0.4883, 0.9651, 0.3993], ["Ge", 0.782, 0.2735, 0.3993], ["Ge", 0.4273, 0.4717, 0.4114], ["Ge", 0.7269, 0.7367, 0.3976], ["Ge", 0.1312, 0.3693, 0.3537], ["Ge", 0.3888, 0.1133, 0.3578], ["Ge", 0.1207, 0.8911, 0.3622], ["Ge", 0.3756, 0.6201, 0.3586], ["Ge", 0.6146, 0.3859, 0.3705], ["Ge", 0.8774, 0.1356, 0.3559], ["Ge", 0.6204, 0.8672, 0.3553], ["Ge", 0.8836, 0.6277, 0.3634], ["Ge", 0.0014, 0.2514, 0.316], ["Ge", 0.2504, 0.0005, 0.3194], ["Ge", 0.003, 0.7551, 0.322], ["Ge", 0.2507, 0.5031, 0.3178], ["Ge", 0.5094, 0.2543, 0.3226], ["Ge", 0.7509, 1.0, 0.3198], ["Ge", 0.4963, 0.743, 0.3174], ["Ge", 0.7471, 0.5007, 0.3242], ["Ge", 0.125, 0.125, 0.2796], ["Ge", 0.375, 0.375, 0.2796], ["Ge", 0.125, 0.625, 0.2796], ["Ge", 0.375, 0.875, 0.2796], ["Ge", 0.625, 0.125, 0.2796], ["Ge", 0.875, 0.375, 0.2796], ["Ge", 0.625, 0.625, 0.2796], ["Ge", 0.875, 0.875, 0.2796], ["Ge", 0.0, 0.0, 0.2397], ["Ge", 0.25, 0.25, 0.2397], ["Ge", 0.0, 0.5, 0.2397], ["Ge", 0.25, 0.75, 0.2397], ["Ge", 0.5, 0.0, 0.2397], ["Ge", 0.75, 0.25, 0.2397], ["Ge", 0.5, 0.5, 0.2397], ["Ge", 0.75, 0.75, 0.2397], ["Ge", 0.125, 0.375, 0.1997], ["Ge", 0.375, 0.125, 0.1997], ["Ge", 0.125, 0.875, 0.1997], ["Ge", 0.375, 0.625, 0.1997], ["Ge", 0.625, 0.375, 0.1997], ["Ge", 0.875, 0.125, 0.1997], ["Ge", 0.625, 0.875, 0.1997], ["Ge", 0.875, 0.625, 0.1997], ["Ge", 0.0, 0.25, 0.1598], ["Ge", 0.25, 0.0, 0.1598], ["Ge", 0.0, 0.75, 0.1598], ["Ge", 0.25, 0.5, 0.1598], ["Ge", 0.5, 0.25, 0.1598], ["Ge", 0.75, 0.0, 0.1598], ["Ge", 0.5, 0.75, 0.1598], ["Ge", 0.75, 0.5, 0.1598], ["Ge", 0.125, 0.125, 0.1198], ["Ge", 0.375, 0.375, 0.1198], ["Ge", 0.125, 0.625, 0.1198], ["Ge", 0.375, 0.875, 0.1198], ["Ge", 0.625, 0.125, 0.1198], ["Ge", 0.875, 0.375, 0.1198], ["Ge", 0.625, 0.625, 0.1198], ["Ge", 0.875, 0.875, 0.1198], ["Ge", 0.0002, 0.0028, 0.0768], ["Ge", 0.2417, 0.253, 0.0793], ["Ge", 0.0045, 0.5016, 0.0795], ["Ge", 0.2551, 0.7471, 0.077], ["Ge", 0.4932, 0.0048, 0.0823], ["Ge", 0.7495, 0.251, 0.0825], ["Ge", 0.5001, 0.5084, 0.0791], ["Ge", 0.7486, 0.7544, 0.0787], ["Ge", 0.125, 0.3788, 0.0364], ["Ge", 0.3696, 0.127, 0.0427], ["Ge", 0.1374, 0.8791, 0.0373], ["Ge", 0.3927, 0.634, 0.0337], ["Ge", 0.6324, 0.3809, 0.0444], ["Ge", 0.8675, 0.1383, 0.0388], ["Ge", 0.6215, 0.8921, 0.043], ["Ge", 0.8802, 0.6278, 0.0403], ["Ge", 0.9494, 0.2993, 0.9997], ["Ge", 0.2748, 0.9957, 0.9963], ["Ge", 0.0104, 0.7486, 0.9994], ["Ge", 0.2983, 0.465, 0.9997], ["Ge", 0.501, 0.2567, 0.0088], ["Ge", 0.7036, 0.0503, 0.002], ["Ge", 0.5126, 0.7878, 0.9943], ["Ge", 0.7777, 0.4761, 0.004], ["N", 0.8688, 0.637, 0.7167], ["B", 0.6524, 0.6995, 0.4599], ["N", 0.9248, 0.7439, 0.8827], ["O", 0.3962, 0.0787, 0.9376], ["Mg", 0.6436, 0.7606, 0.6375], ["O", 0.9564, 0.023, 0.9818], ["N", 0.1249, 0.0697, 0.5738], ["B", 0.3842, 0.7629, 0.8555], ["Mg", 0.5993, 0.808, 0.5306], ["B", 0.1043, 0.3974, 0.5906], ["B", 0.6251, 0.3791, 0.513], ["O", 0.1294, 0.2878, 0.5747], ["B", 0.1501, 0.4494, 0.8917], ["B", 0.236, 0.9824, 0.767], ["O", 0.6006, 0.1587, 0.984], ["B", 0.4267, 0.3524, 0.8998], ["B", 0.6738, 0.4883, 0.6518], ["O", 0.3197, 0.3019, 0.4971], ["B", 0.4157, 0.7829, 0.7445], ["B", 0.6416, 0.9251, 0.4628], ["O", 0.4929, 0.6889, 0.7478], ["O", 0.0279, 0.5288, 0.7462], ["B", 0.9109, 0.533, 0.7334], ["B", 0.2788, 0.494, 0.7773], ["O", 0.1898, 0.4156, 0.7695], ["B", 0.4501, 0.4059, 0.7302], ["O", 0.2186, 0.7141, 0.6439], ["N", 0.0376, 0.8248, 0.639], ["N", 0.8313, 0.1735, 0.8581], ["O", 0.7101, 0.1002, 0.8061], ["O", 0.3031, 0.7588, 0.7351], ["B", 0.3694, 0.8938, 0.5448], ["O", 0.3546, 0.3327, 0.4157], ["O", 0.1563, 0.4362, 0.6224], ["O", 0.9986, 0.335, 0.7699], ["N", 0.5686, 0.9588, 0.9241], ["B", 0.2441, 0.2094, 0.5024], ["O", 0.8147, 0.8135, 0.625], ["O", 0.6814, 0.5589, 0.973], ["O", 0.3046, 0.8573, 0.8671], ["B", 0.9224, 0.8174, 0.6325], ["N", 0.4128, 0.91, 0.9761], ["O", 0.0961, 0.6483, 0.9729], ["N", 0.1567, 0.1448, 0.4179], ["B", 0.477, 0.5691, 0.8673], ["B", 0.0303, 0.0931, 0.9584], ["O", 0.7758, 0.7125, 0.7917], ["B", 0.462, 0.5726, 0.7402], ["B", 0.1662, 0.3587, 0.6529], ["O", 0.0862, 0.538, 0.9155], ["B", 0.4053, 0.9153, 0.6442], ["B", 0.1276, 0.8627, 0.7996], ["O", 0.4485, 0.9818, 0.5355], ["B", 0.0739, 0.4276, 0.7623], ["B", 0.9122, 0.1652, 0.623], ["O", 0.9523, 0.1873, 0.5878], ["O", 0.0281, 0.4709, 0.5715], ["B", 0.7705, 0.3943, 0.5614], ["B", 0.1985, 0.825, 0.7309], ["B", 0.7698, 0.1544, 0.7767], ["O", 0.5064, 0.875, 0.6506], ["B", 0.1592, 0.0692, 0.9252], ["B", 0.487, 0.5526, 0.6726], ["B", 0.2729, 0.5693, 0.8417], ["O", 0.9883, 0.0978, 0.6471], ["B", 0.2257, 0.2445, 0.896], ["Mg", 0.1302, 0.979, 0.623], ["O", 0.579, 0.7485, 0.5847], ["O", 0.3804, 0.6085, 0.6673], ["B", 0.2482, 0.0637, 0.7063], ["B", 0.691, 0.5281, 0.8625], ["O", 0.2562, 0.9175, 0.5529], ["O", 0.5301, 0.3012, 0.915], ["N", 0.996, 0.2253, 0.956], ["B", 0.6751, 0.8845, 0.9373], ["Mg", 0.7228, 0.7563, 0.7417], ["O", 0.5099, 0.382, 0.5015], ["B", 0.0971, 0.1541, 0.4539], ["N", 0.2343, 0.1115, 0.8946], ["N", 0.861, 0.4051, 0.5316], ["N", 0.2814, 0.1079, 0.523], ["N", 0.105, 0.5027, 0.44], ["B", 0.7749, 0.971, 0.742], ["B", 0.1285, 0.77, 0.6611], ["O", 0.2645, 0.5835, 0.8026], ["N", 0.6894, 0.4311, 0.8879], ["O", 0.8044, 0.3684, 0.5958], ["O", 0.5722, 0.5607, 0.6457], ["N", 0.3751, 0.6408, 0.8572], ["O", 0.3801, 0.8637, 0.4172], ["B", 0.8799, 0.9364, 0.9688], ["O", 0.6578, 0.627, 0.4279], ["N", 0.7582, 0.9622, 0.963], ["O", 0.3226, 0.5459, 0.4438], ["O", 0.8951, 0.2469, 0.4874], ["O", 0.7495, 0.8536, 0.9055], ["O", 0.6563, 0.0632, 0.8697], ["O", 0.8989, 0.3714, 0.4163], ["O", 0.0578, 0.4372, 0.5075], ["O", 0.0613, 0.2886, 0.6557], ["B", 0.2673, 0.2262, 0.6875], ["B", 0.5631, 0.0206, 0.8888], ["O", 0.575, 0.9965, 0.4395], ["B", 0.4659, 0.9797, 0.9466], ["B", 0.978, 0.4358, 0.539], ["B", 0.8227, 0.3326, 0.5], ["O", 0.4807, 0.8358, 0.8461], ["B", 0.7567, 0.3119, 0.6279], ["O", 0.3028, 0.9521, 0.6373], ["B", 0.789, 0.6411, 0.8181], ["B", 0.8804, 0.3448, 0.7622], ["N", 0.0593, 0.8448, 0.8321], ["N", 0.3894, 0.4834, 0.7579], ["O", 0.4188, 0.783, 0.5464], ["B", 0.4501, 0.1759, 0.7291], ["B", 0.3602, 0.083, 0.9009], ["B", 0.0708, 0.1717, 0.6641], ["N", 0.8009, 0.5609, 0.8452], ["O", 0.7907, 0.6583, 0.9262], ["B", 0.698, 0.6614, 0.9528], ["O", 0.8086, 0.2036, 0.6366], ["O", 0.4819, 0.1799, 0.5153], ["B", 0.2137, 0.0344, 0.5497], ["O", 0.8395, 0.4365, 0.7412], ["N", 0.6289, 0.7661, 0.9575], ["O", 0.6942, 0.7215, 0.6889], ["O", 0.5891, 0.5954, 0.8547], ["O", 0.8019, 0.2686, 0.7782], ["O", 0.657, 0.927, 0.7447], ["N", 0.1714, 0.0681, 0.9648], ["O", 0.6201, 0.6821, 0.4941], ["N", 0.2076, 0.4894, 0.8614], ["N", 0.2152, 0.9598, 0.8023], ["O", 0.6542, 0.3987, 0.5496], ["O", 0.041, 0.1277, 0.8356], ["Mg", 0.7951, 0.2972, 0.8957], ["B", 0.2128, 0.5845, 0.4373], ["B", 0.4079, 0.9235, 0.8602], ["B", 0.0785, 0.4641, 0.4741], ["O", 0.3815, 0.6886, 0.6048], ["O", 0.1228, 0.7876, 0.7], ["N", 0.6697, 0.3666, 0.6486], ["O", 0.4012, 0.3547, 0.984], ["B", 0.5447, 0.9741, 0.7455], ["O", 0.7759, 0.55, 0.6605], ["B", 0.0711, 0.1805, 0.5777], ["O", 0.7095, 0.3466, 0.4873], ["B", 0.3287, 0.6686, 0.6389], ["B", 0.7297, 0.1115, 0.8439], ["N", 0.265, 0.3405, 0.6754], ["N", 0.2269, 0.9627, 0.7298], ["B", 0.4371, 0.2884, 0.505], ["Mg", 0.9757, 0.7713, 0.7315], ["N", 0.44, 0.0368, 0.873], ["O", 0.5286, 0.0922, 0.7422], ["O", 0.6575, 0.933, 0.4987], ["O", 0.1368, 0.2122, 0.4847], ["B", 0.4066, 0.0904, 0.5245], ["Mg", 0.9144, 0.5545, 0.8941], ["B", 0.142, 0.5694, 0.9481], ["Mg", 0.1463, 0.0035, 0.8531], ["N", 0.1749, 0.1282, 0.6804], ["B", 0.5778, 0.4065, 0.9001], ["N", 0.1315, 0.3231, 0.9046], ["O", 0.6944, 0.8163, 0.4449], ["O", 0.8529, 0.8868, 0.7362], ["B", 0.9401, 0.1525, 0.8463], ["B", 0.0188, 0.3069, 0.9246], ["O", 0.7802, 0.1682, 0.4368], ["O", 0.4813, 0.2918, 0.733], ["O", 0.246, 0.5123, 0.9552], ["O", 0.7984, 0.088, 0.7462], ["B", 0.8216, 0.7607, 0.9048], ["B", 0.9892, 0.794, 0.8566], ["B", 0.881, 0.167, 0.4584], ["N", 0.9827, 0.0954, 0.4499], ["O", 0.4535, 0.8969, 0.7497], ["B", 0.462, 0.7348, 0.5812], ["O", 0.115, 0.8057, 0.7648], ["O", 0.0417, 0.0546, 0.9175], ["N", 0.3428, 0.1485, 0.7105], ["N", 0.5089, 0.502, 0.7093], ["O", 0.1836, 0.6957, 0.4269], ["B", 0.7791, 0.6358, 0.6881], ["O", 0.9287, 0.3807, 0.9141], ["O", 0.3358, 0.287, 0.8886], ["N", 0.4686, 0.4679, 0.8911], ["O", 0.924, 0.8234, 0.9653]]}, "structure_after_r2scan": {"lattice_angstrom": [[11.361, 0.0, 0.0], [0.0, 11.361, 0.0], [0.0, 0.0, 35.551]], "sites_fractional": [["Ge", 0.0225, 0.0543, 0.3984], ["Ge", 0.2515, 0.2365, 0.3921], ["Ge", 0.9964, 0.4718, 0.3977], ["Ge", 0.2674, 0.772, 0.3935], ["Ge", 0.482, 0.9626, 0.3989], ["Ge", 0.7801, 0.272, 0.3971], ["Ge", 0.4227, 0.4682, 0.4071], ["Ge", 0.7205, 0.7352, 0.3984], ["Ge", 0.1293, 0.3696, 0.3553], ["Ge", 0.383, 0.1126, 0.3583], ["Ge", 0.1188, 0.8887, 0.3624], ["Ge", 0.3711, 0.6201, 0.3578], ["Ge", 0.6131, 0.3831, 0.3702], ["Ge", 0.8781, 0.1362, 0.3546], ["Ge", 0.6184, 0.8675, 0.3561], ["Ge", 0.8819, 0.6288, 0.3649], ["Ge", 0.0026, 0.2528, 0.3156], ["Ge", 0.2485, 0.9986, 0.3192], ["Ge", 0.0013, 0.7541, 0.3218], ["Ge", 0.248, 0.5006, 0.3174], ["Ge", 0.5056, 0.2525, 0.3224], ["Ge", 0.7505, 0.9991, 0.3194], ["Ge", 0.4963, 0.7427, 0.3174], ["Ge", 0.7449, 0.5013, 0.3245], ["Ge", 0.125, 0.125, 0.2796], ["Ge", 0.375, 0.375, 0.2796], ["Ge", 0.125, 0.625, 0.2796], ["Ge", 0.375, 0.875, 0.2796], ["Ge", 0.625, 0.125, 0.2796], ["Ge", 0.875, 0.375, 0.2796], ["Ge", 0.625, 0.625, 0.2796], ["Ge", 0.875, 0.875, 0.2796], ["Ge", 0.0, 0.0, 0.2397], ["Ge", 0.25, 0.25, 0.2397], ["Ge", 0.0, 0.5, 0.2397], ["Ge", 0.25, 0.75, 0.2397], ["Ge", 0.5, 0.0, 0.2397], ["Ge", 0.75, 0.25, 0.2397], ["Ge", 0.5, 0.5, 0.2397], ["Ge", 0.75, 0.75, 0.2397], ["Ge", 0.125, 0.375, 0.1997], ["Ge", 0.375, 0.125, 0.1997], ["Ge", 0.125, 0.875, 0.1997], ["Ge", 0.375, 0.625, 0.1997], ["Ge", 0.625, 0.375, 0.1997], ["Ge", 0.875, 0.125, 0.1997], ["Ge", 0.625, 0.875, 0.1997], ["Ge", 0.875, 0.625, 0.1997], ["Ge", 0.0, 0.25, 0.1598], ["Ge", 0.25, 0.0, 0.1598], ["Ge", 0.0, 0.75, 0.1598], ["Ge", 0.25, 0.5, 0.1598], ["Ge", 0.5, 0.25, 0.1598], ["Ge", 0.75, 0.0, 0.1598], ["Ge", 0.5, 0.75, 0.1598], ["Ge", 0.75, 0.5, 0.1598], ["Ge", 0.125, 0.125, 0.1198], ["Ge", 0.375, 0.375, 0.1198], ["Ge", 0.125, 0.625, 0.1198], ["Ge", 0.375, 0.875, 0.1198], ["Ge", 0.625, 0.125, 0.1198], ["Ge", 0.875, 0.375, 0.1198], ["Ge", 0.625, 0.625, 0.1198], ["Ge", 0.875, 0.875, 0.1198], ["Ge", 0.9996, 0.0004, 0.077], ["Ge", 0.2424, 0.2511, 0.0795], ["Ge", 0.0054, 0.5006, 0.0796], ["Ge", 0.2539, 0.7448, 0.0776], ["Ge", 0.4933, 0.0035, 0.0826], ["Ge", 0.7516, 0.247, 0.0832], ["Ge", 0.5006, 0.5059, 0.0798], ["Ge", 0.7488, 0.7538, 0.0793], ["Ge", 0.1217, 0.3729, 0.0363], ["Ge", 0.3646, 0.1194, 0.0424], ["Ge", 0.1325, 0.8731, 0.0374], ["Ge", 0.3886, 0.6267, 0.0344], ["Ge", 0.6302, 0.3741, 0.0458], ["Ge", 0.8648, 0.1309, 0.0388], ["Ge", 0.6182, 0.8868, 0.0436], ["Ge", 0.8759, 0.6233, 0.0407], ["Ge", 0.945, 0.2915, 0.0002], ["Ge", 0.2696, 0.9862, 0.9965], ["Ge", 0.0065, 0.7399, 0.9999], ["Ge", 0.2968, 0.4564, 0.0001], ["Ge", 0.4988, 0.249, 0.0102], ["Ge", 0.7, 0.0429, 0.002], ["Ge", 0.5074, 0.778, 0.9968], ["Ge", 0.7755, 0.4672, 0.0057], ["N", 0.8212, 0.5968, 0.7138], ["B", 0.6443, 0.7055, 0.4611], ["N", 0.9109, 0.7198, 0.8832], ["O", 0.3835, 0.0574, 0.9382], ["Mg", 0.6517, 0.8007, 0.642], ["O", 0.9503, 0.0119, 0.9829], ["N", 0.1052, 0.0557, 0.5735], ["B", 0.3673, 0.7523, 0.8517], ["Mg", 0.5935, 0.8164, 0.5329], ["B", 0.0745, 0.3793, 0.5888], ["B", 0.6031, 0.3629, 0.5099], ["O", 0.0915, 0.2721, 0.571], ["B", 0.1288, 0.4353, 0.8945], ["B", 0.2005, 0.96, 0.7615], ["O", 0.5971, 0.1523, 0.9844], ["B", 0.3844, 0.3248, 0.8793], ["B", 0.615, 0.4321, 0.6521], ["O", 0.2971, 0.2954, 0.4963], ["B", 0.3792, 0.7526, 0.7425], ["B", 0.633, 0.9277, 0.4632], ["O", 0.4529, 0.656, 0.7472], ["O", 0.9777, 0.5039, 0.7484], ["B", 0.8624, 0.4976, 0.7332], ["B", 0.2375, 0.4697, 0.7789], ["O", 0.1448, 0.396, 0.7711], ["B", 0.4045, 0.3717, 0.7325], ["O", 0.2327, 0.7586, 0.6481], ["N", 0.0419, 0.8283, 0.6362], ["N", 0.8189, 0.1555, 0.8554], ["O", 0.6954, 0.0567, 0.8078], ["O", 0.2649, 0.7298, 0.7357], ["B", 0.3618, 0.8943, 0.5504], ["O", 0.3643, 0.3246, 0.4135], ["O", 0.1331, 0.4107, 0.6203], ["O", 0.9574, 0.3084, 0.772], ["N", 0.5599, 0.9422, 0.9261], ["B", 0.2236, 0.2019, 0.5033], ["O", 0.8156, 0.8422, 0.6319], ["O", 0.672, 0.547, 0.9766], ["O", 0.2892, 0.8501, 0.8622], ["B", 0.925, 0.8395, 0.6352], ["N", 0.4059, 0.8968, 0.9786], ["O", 0.099, 0.6376, 0.9762], ["N", 0.1498, 0.1441, 0.4195], ["B", 0.4527, 0.5535, 0.8632], ["B", 0.0248, 0.0823, 0.9598], ["O", 0.7425, 0.6556, 0.79], ["B", 0.4173, 0.5402, 0.7406], ["B", 0.1513, 0.3223, 0.6471], ["O", 0.0672, 0.5149, 0.9216], ["B", 0.4399, 0.9517, 0.6415], ["B", 0.0965, 0.8449, 0.7971], ["O", 0.4363, 0.982, 0.5379], ["B", 0.0283, 0.4043, 0.7644], ["B", 0.8807, 0.1328, 0.6227], ["O", 0.9248, 0.1614, 0.5885], ["O", 0.0009, 0.4587, 0.571], ["B", 0.7414, 0.3658, 0.561], ["B", 0.1604, 0.7957, 0.7299], ["B", 0.744, 0.1106, 0.7766], ["O", 0.5343, 0.9207, 0.6573], ["B", 0.152, 0.0609, 0.9255], ["B", 0.4357, 0.5127, 0.6718], ["B", 0.2452, 0.5612, 0.8416], ["O", 0.9512, 0.0737, 0.6489], ["B", 0.203, 0.2267, 0.8863], ["Mg", 0.1712, 0.95, 0.6161], ["O", 0.5885, 0.7728, 0.5891], ["O", 0.3401, 0.5888, 0.6673], ["B", 0.2258, 0.0244, 0.6989], ["B", 0.6631, 0.5064, 0.8677], ["O", 0.2457, 0.9126, 0.5563], ["O", 0.474, 0.2642, 0.8993], ["N", 0.9903, 0.2155, 0.9573], ["B", 0.6679, 0.8699, 0.9388], ["Mg", 0.6879, 0.7144, 0.7399], ["O", 0.4894, 0.375, 0.4973], ["B", 0.083, 0.1493, 0.4543], ["N", 0.2268, 0.0991, 0.8945], ["N", 0.835, 0.3812, 0.5327], ["N", 0.2645, 0.1016, 0.5238], ["N", 0.1008, 0.5001, 0.4411], ["B", 0.7452, 0.9273, 0.7419], ["B", 0.118, 0.7715, 0.6615], ["O", 0.2237, 0.5628, 0.8031], ["N", 0.6506, 0.4043, 0.8911], ["O", 0.7662, 0.3375, 0.5962], ["O", 0.5117, 0.4933, 0.6434], ["N", 0.3532, 0.6301, 0.8532], ["O", 0.3763, 0.859, 0.4168], ["B", 0.8754, 0.9248, 0.9692], ["O", 0.651, 0.6301, 0.4298], ["N", 0.7529, 0.9485, 0.9642], ["O", 0.3199, 0.5373, 0.4407], ["O", 0.875, 0.2321, 0.4863], ["O", 0.7405, 0.8363, 0.907], ["O", 0.6489, 0.0478, 0.8729], ["O", 0.8933, 0.3691, 0.4167], ["O", 0.0214, 0.4362, 0.5057], ["O", 0.0481, 0.2528, 0.6513], ["B", 0.2568, 0.1784, 0.6768], ["B", 0.5547, 0.004, 0.8907], ["O", 0.5632, 0.9963, 0.4401], ["B", 0.4563, 0.962, 0.9477], ["B", 0.9496, 0.4218, 0.5389], ["B", 0.8008, 0.316, 0.4991], ["O", 0.4689, 0.8192, 0.8453], ["B", 0.7155, 0.2681, 0.6248], ["O", 0.3467, 0.9727, 0.6238], ["B", 0.7599, 0.5974, 0.8194], ["B", 0.8396, 0.31, 0.7626], ["N", 0.0399, 0.8259, 0.8319], ["N", 0.3493, 0.4512, 0.7609], ["O", 0.4151, 0.7862, 0.555], ["B", 0.4201, 0.139, 0.7266], ["B", 0.3514, 0.0669, 0.9014], ["B", 0.052, 0.1337, 0.6581], ["N", 0.7759, 0.529, 0.8499], ["O", 0.7804, 0.6413, 0.9288], ["B", 0.6894, 0.6475, 0.9555], ["O", 0.7684, 0.1617, 0.6325], ["O", 0.4622, 0.1761, 0.5138], ["B", 0.1969, 0.0284, 0.55], ["O", 0.7956, 0.3994, 0.7411], ["N", 0.623, 0.7537, 0.9604], ["O", 0.6562, 0.6886, 0.6834], ["O", 0.5695, 0.5859, 0.8602], ["O", 0.7649, 0.2277, 0.7763], ["O", 0.625, 0.8885, 0.7435], ["N", 0.1644, 0.0576, 0.9653], ["O", 0.6097, 0.6907, 0.4953], ["N", 0.1793, 0.4941, 0.8657], ["N", 0.1836, 0.9425, 0.7972], ["O", 0.6273, 0.3713, 0.5474], ["O", 0.0345, 0.1076, 0.8391], ["Mg", 0.7759, 0.2855, 0.8905], ["B", 0.2099, 0.5789, 0.4369], ["B", 0.3995, 0.9105, 0.8589], ["B", 0.0623, 0.4624, 0.4743], ["O", 0.409, 0.7096, 0.618], ["O", 0.0889, 0.7493, 0.6988], ["N", 0.6201, 0.3096, 0.6457], ["O", 0.4035, 0.3497, 0.9851], ["B", 0.5148, 0.9406, 0.7424], ["O", 0.7125, 0.4908, 0.665], ["B", 0.042, 0.1615, 0.5772], ["O", 0.69, 0.3337, 0.4847], ["B", 0.3263, 0.6828, 0.6445], ["B", 0.7195, 0.0849, 0.8445], ["N", 0.2529, 0.2952, 0.6671], ["N", 0.1892, 0.9342, 0.7247], ["B", 0.4154, 0.2831, 0.5027], ["Mg", 0.9424, 0.721, 0.7314], ["N", 0.4325, 0.0192, 0.8742], ["O", 0.5011, 0.0602, 0.7414], ["O", 0.6494, 0.9372, 0.4991], ["O", 0.1145, 0.2023, 0.4868], ["B", 0.3898, 0.0869, 0.525], ["Mg", 0.8988, 0.5365, 0.8956], ["B", 0.1346, 0.5542, 0.9512], ["Mg", 0.1421, 0.9768, 0.8512], ["N", 0.1636, 0.0816, 0.6677], ["B", 0.5337, 0.3718, 0.8923], ["N", 0.1155, 0.3062, 0.9021], ["O", 0.6892, 0.8201, 0.4454], ["O", 0.8198, 0.8397, 0.7363], ["B", 0.9301, 0.132, 0.8462], ["B", 0.004, 0.2898, 0.9237], ["O", 0.77, 0.1611, 0.4329], ["O", 0.4312, 0.2563, 0.7351], ["O", 0.2419, 0.5001, 0.9554], ["O", 0.7722, 0.0436, 0.7463], ["B", 0.8106, 0.7418, 0.906], ["B", 0.9715, 0.7731, 0.8565], ["B", 0.8672, 0.157, 0.456], ["N", 0.9708, 0.0888, 0.4476], ["O", 0.4203, 0.8663, 0.7442], ["B", 0.4718, 0.7528, 0.5892], ["O", 0.0779, 0.7833, 0.7633], ["O", 0.0336, 0.0473, 0.919], ["N", 0.3254, 0.1032, 0.7024], ["N", 0.4563, 0.4677, 0.7094], ["O", 0.1822, 0.6918, 0.428], ["B", 0.7284, 0.592, 0.6861], ["O", 0.911, 0.3586, 0.9123], ["O", 0.2885, 0.2749, 0.8639], ["N", 0.434, 0.4387, 0.8774], ["O", 0.9215, 0.8125, 0.9649]]}, "definitions": "The barrier for holes is the channel's valence edge less the insulator's, and that for electrons is the insulator's conduction edge less the channel's. By our own rule, the glass's valence edge passes over one filled level for every 20 anions, which in oxides usually puts it 0.2 to 0.7 eV under the highest, and with nitrogen can put it further. Its conduction edge passes over up to as many empty levels that are spread over fewer than ten atoms.", "notes_on_the_results": {"why_null": "Most of this design's stacks have no gap, so charge can cross their interfaces and pin the line-up. The mean barriers are left null, as are those of each stack with no gap."}, "run_times": ["r²SCAN and HSE06 on the channel's crystal in our DFT code (8 atoms): 44 s on 16 vCPUs (Intel Xeon).", "melt, quench and vibrations of the glass with PET-MAD, 6 runs (138 atoms): 2,849 to 3,872 s each on 4 vCPUs (AMD EPYC).", "r²SCAN relaxation of the glass in our DFT code, 6 runs (138 atoms): 164 to 1,319 s each on 16 vCPUs (AMD EPYC, Intel Xeon).", "levels of the glass in our DFT code, once with HSE06 and twice with dielectric-dependent PBE0, 6 runs (138 atoms): 234 to 450 s each on 16 vCPUs (AMD EPYC).", "melt and quench of the insulator on the channel with PET-MAD, 10 runs (276 atoms): 718 to 1,959 s each on 16 vCPUs (AMD EPYC, Intel Xeon).", "r²SCAN relaxation of the stack in our DFT code, 10 runs (276 atoms): 259 to 540 s each on 16 vCPUs (AMD EPYC, Intel Xeon)."]}